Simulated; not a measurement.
{"formula": "Fe5B2", "space_group": "Cmmm", "property": "Raman spectrum", "method": {"name": "harmonic modes at Γ, from force constants by displacements in r²SCAN", "program": "The DFT code, with our own scripts for the modes and their symmetries", "known_error": "In our tests on 8 metals, half of 23 measured Raman lines were met within 2.1%, but three were 13 to 15% off."}, "notes": ["Only a few kinds of bond are examined in naming a mode's motion, so it may also stretch others.", "The lines' areas aren't calculated.", "Scattering by magnons is left out.", "The k-points can move a metal's low modes far: in our tests a denser mesh raised one by half in one metal, and made a large imaginary one real in another.", "The remaining notes are on the crystal's structure and ground state.", "r²SCAN puts the magnetic metals Cr, Fe and Co too low in energy beside many of their compounds, so one that has been made can seem unstable, most of all where that element is among its competing phases.", "r²SCAN can give a metal moments that are too large, or that the real one lacks, and can choose the wrong order."], "caution": "Some of these results are doubtful; see the notes after them.", "values": {"lines_allowed_by_symmetry": 9, "strongest_line_cm-1": null, "strongest_line_percent_of_area": null, "strongest_line_efficiency_1e-9_per_cm_per_sr": null, "total_efficiency_1e-9_per_cm_per_sr": null, "lines": [{"frequency_cm-1": 169, "symmetry": "B3g", "kinetic_energy_and_motion": "Fe 100%"}, {"frequency_cm-1": 171, "symmetry": "B1g", "kinetic_energy_and_motion": "Fe 100%"}, {"frequency_cm-1": 243, "symmetry": "Ag", "kinetic_energy_and_motion": "Fe 100%"}, {"frequency_cm-1": 248, "symmetry": "B3g", "kinetic_energy_and_motion": "Fe 99%"}, {"frequency_cm-1": 250, "symmetry": "B1g", "kinetic_energy_and_motion": "Fe 99%"}, {"frequency_cm-1": 295, "symmetry": "Ag", "kinetic_energy_and_motion": "Fe 99%"}, {"frequency_cm-1": 528, "symmetry": "B3g", "kinetic_energy_and_motion": "B 98%"}, {"frequency_cm-1": 671, "symmetry": "Ag", "kinetic_energy_and_motion": "B 99%; stretches B–B"}, {"frequency_cm-1": 831, "symmetry": "B1g", "kinetic_energy_and_motion": "B 99%; stretches B–B"}], "optical_modes_by_where_symmetry_allows_them": {"Raman": "3Ag + 3B1g + 3B3g", "infrared": "3B1u + 3B2u + 3B3u"}}, "structure": {"cell": {"a": 2.9, "b": 16.402, "c": 2.862}, "sites": [["Fe", "2a", 0, 0, 0], ["Fe", "4i", 0, 0.1797, 0], ["Fe", "4j", 0, 0.4138, 0.5], ["B", "4j", 0, 0.2805, 0.5]], "relaxed_in": "r²SCAN", "starting_structure": "a calculated one from the Alexandria database"}, "ground_state": {"method": "r²SCAN", "program": "dft", "energy_above_hull_meV_per_atom": 21, "magnetic_order": "ferromagnetic"}, "notes_on_the_results": {"notes": ["In r²SCAN the crystal has no gap, so any laser would be in resonance.", "A separate calculation of its harmonic spectrum, by frozen waves, found no imaginary mode at its own wavevectors."]}, "run_times": {"this_property": ["r²SCAN finite-difference Γ-point phonons with their ground state (7 atoms, 1,260 k-points, spin-polarised): 7.3 min on 16 vCPUs (AMD EPYC)."]}}